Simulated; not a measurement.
{"formula": "KOsTeO6", "space_group": "P312", "property": "refractive index and optical absorption", "method": {"name": "r²SCAN by independent particles, moved to HSE06's gap, without excitons, local fields, phonons or spin–orbit coupling", "program": "dft", "known_error": "We have no test on magnets, and in our tests on 54 other crystals with direct gaps over 1.2 eV, it missed the refractive index measured below the gap by 3% on average."}, "notes": ["Spin–orbit coupling, which is left out, may change the gap and this spectrum.", "The onsets share the error of HSE06's gap. In our one test on a magnet of a 4d or 5d metal HSE06's gap was about 2 eV wider than the measured one, and in 44 magnetic insulators of 3d metals it missed by 0.7 eV on average.", "The remaining notes are on the crystal's structure and ground state.", "The magnetic orders were compared without spin–orbit coupling, which is strong on Os, and can change which is lowest.", "r²SCAN can choose the wrong magnetic order, or give one to a crystal that really has none."], "caution": "Some of these results are doubtful; see the notes after them.", "structure": {"cell": {"a": 5.223, "c": 5.964}, "sites": [["K", "1a", 0, 0, 0], ["Os", "1d", "1/3", "2/3", 0.5], ["Te", "1f", "2/3", "1/3", 0.5], ["O", "6l", -0.0014, 0.3759, 0.6796]], "relaxed_in": "r²SCAN", "starting_structure": "a calculated one from the Alexandria database"}, "values": {"refractive_index_at_long_wavelengths": 2.05, "electronic_permittivity": 4.19, "refractive_index_at_589_nm": 2.33, "refractive_index_at_589_nm_by_polarisation": {"across c": 2.53, "along c": 1.86}, "birefringence_at_long_wavelengths": 0.403, "birefringence_at_589_nm": 0.783, "abbe_number": null, "onset_of_direct_absorption_at_1_per_μm_eV": 2.16, "onset_above_band_gap_eV": 0.08, "onset_of_direct_absorption_at_10_per_μm_eV": 2.41, "direct_absorption_at_589_nm_per_μm": 0, "efficiency_of_an_ideal_solar_cell_0.5_μm_thick_by_direct_absorption_percent": 18.1}, "ground_state": {"method": "r²SCAN", "program": "dft", "energy_above_hull_meV_per_atom": 3, "magnetic_order": "antiferromagnetic"}, "notes_on_the_results": {"notes": ["Every transition is moved up by 1.26 eV, which makes the least direct gap 2.16 eV, as in HSE06. The band gap in HSE06 is 2.08 eV, and without phonons nothing is absorbed between the two.", "The transition across r²SCAN's least direct gap is weak: its Kane energy 2|p|²/m is 0.06 eV, as a mean over polarisations (0.09 across c and 0.00 along c). No transition at that point up to 3.0 eV higher has a mean Kane energy of 1 eV.", "Some polarisation reaches 1 per μm at 2.16 eV, and at 3.08 eV all of them do, a spread of 0.92 eV. By axis, it is first reached at 2.16 eV across c and 3.08 eV along c.", "Up to 9 eV, the mean ε₂, smoothed by 0.1 eV, has peaks of 3.2 at 3.1 eV, 3.5 at 4.9 eV and 4.3 at 8.5 eV.", "The mean index rises by 0.0944 from 656 to 486 nm, for an Abbe number of 14.2, which doesn't count, since the crystal absorbs at or near those wavelengths.", "Sunlight (AM1.5G) offers 12.8 mA/cm² above the band gap of 2.08 eV, of which a film 500 nm thick on a mirror, with no reflection at its front, absorbs 11.0 by direct transitions. With only the radiative loss of a perfect absorber with that gap, a film's efficiency would be 18.1%. That is as uncertain as the absorption near the edge.", "The shift exceeds the gap that it corrects, so the strength of the absorption near the edge is uncertain. Where that absorption is strong, the index is uncertain too, even at long wavelengths. In a magnet one shift for all transitions is crude, and those within an ion's own shell, which colour many such crystals, are missing. Its magnetic order, with its orbitals, has less symmetry than the given structure, and so adds to any difference between polarisations. Domains, or warmth, would average that part out. If p, d or f levels of Os and Te form a band edge, spin–orbit coupling mixes them, which can brighten a weak or forbidden transition, though not one that parity forbids, and can shrink the spread between polarisations.", "The order of its spins splits polarisations that the given structure makes alike, so the spread of the onsets is unsure, and the birefringence may owe something to that order.", "The remaining notes are on the crystal's structure and ground state.", "A non-collinear magnetic order, of which none was calculated, is likely to be lower.", "Without a U, the gap in r²SCAN of a compound with moments on an open d shell can be several times too narrow."]}, "run_times": {"this_property": ["HSE06 single point with band energies (18 atoms, 36 k-points, bands at 6 k-points, spin-polarised): 1.7 min on 16 vCPUs (Intel Xeon).", "r²SCAN single point with independent-particle optics (18 atoms, 147 k-points, 146 bands, k·p interpolation between the k-points, spin-polarised): 2.4 min on 16 vCPUs (Intel Xeon).", "r²SCAN single point with independent-particle optics (18 atoms, 147 k-points, 1 k-point for the optics, 34 empty bands, spin-polarised): 41 s on 16 vCPUs (Intel Xeon).", "Together these used 76 vCPU-minutes."]}}